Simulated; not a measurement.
{"material": "amorphous Al₀.₅Zr₀.₅O₁.₂₇N₀.₃₂ on monolayer MoTe₂", "family": "amorphous insulators on monolayer channels", "design": {"channel": "MoTe2", "host": "Al", "guest": "Zr", "share": 0.5, "nitrogen": 0.2}, "what": "one periodic stack of amorphous Al₀.₅Zr₀.₅O₁.₂₇N₀.₃₂ and monolayer MoTe₂, with two interfaces", "formula": "Al30Mo12Zr30H8N20O79Te24", "method": "A stack is periodic, with one perfect trigonal prismatic sheet of 12 formula units between the two faces of a film of the insulator. The film was melted and quenched alone by the learned potential PET-MAD, with every mass set to 25 u, and four hydrogens on each face, which extra anions balance (two H₂O in an oxide). Restraints kept it within 21 Å, the anions apart, and each hydrogen on an anion near its face. That potential, with D3's dispersion, laid the sheet on the film and set the stack's height. Then r²SCAN+rVV10 relaxed its atoms for up to about eight steps at Γ, and r²SCAN at one other k-point lined up the sheet and the film's middle by the potentials at their atoms. The insulator's edges are medians over 6 cells of the glass alone, which PET-MAD quenched and r²SCAN relaxed. They are from PBE0 with 1/ε∞ of exact exchange, in one snapshot of PET-MAD's zero-point and 300 K vibrations. The sheet is cut from the 2H crystal, as r²SCAN+rVV10 relaxes that. Its edges are the free sheet's in HSE06, each moved as spin–orbit coupling moves r²SCAN's. The code is our DFT code, but for the crystal, the spin–orbit shifts and the glass's ε∞, which are VASP's.", "check_against_measurements": {"summary": "This method failed its check, against 20 barriers for holes by photoemission on MoS₂ and WS₂ of one or more layers. A change of insulator was 1.31 eV off (root mean square), where 0.5 was allowed and predicting no change gives 1.28. The values were 1.0 eV off, and the worst, one each of TiO₂ and ZnO, 2.5 eV. Three changes of channel on silica were 0.95 eV off, against 0.57. Six conduction edges by internal photoemission were from 0.4 eV too low to 1.4 eV too high. These figures are from before hydrogen was tethered to the anions in the melt. The channel's gap, which the barrier for electrons subtracts, is unchecked, as are the density, the permittivity and the bonds.", "properties": {}}, "caveats": ["The barriers rest on the dipoles of the film's faces, which the potential and the assumed amount of hydrogen set, and the standard errors leave that out. The potential feels no long-range field, and nothing keeps a film unpolarised. So a stack's barriers are for the film's middle, between faces whose own can differ by 2 eV. An insulator that is grown on a sheet may meet it quite differently, and its screening of the sheet's gap isn't included.", "A stack has a gap if r²SCAN gives it over 0.3 eV at its one k-point. The others are averaged in, and the mean is unsound if they are the majority.", "By our own rule, a cell is partly crystallised if its cations' strongest Bragg peak is over half a perfect crystal's. Glassy ones have 0.15 to 0.4 of it, and some lie between.", "The hybrid's gaps of these glasses can miss those of real films by about 2 eV either way. Silica's is 9.9 eV against a measured 8.9 (Afanas'ev and Stesmans, 2000).", "The quick quench leaves defects in some films, such as molecules of water, or silicon with under four anions."], "this_stack": {"electron_barrier_ev": 1.011, "hole_barrier_ev": 2.538, "r2scan_gap_at_one_k_point_ev": 1.515}, "mean_of_all_stacks": {"electron_barrier_ev": 1.248, "hole_barrier_ev": 2.3, "percent_with_a_gap": 93.75}, "partly_crystallised": false, "strongest_bragg_peak_of_the_cations": 0.164, "closest_pair_across_without_hydrogen": {"atoms": "Te–O", "angstrom": 3.03}, "hydrogens_on_no_anion": 0, "oxygens_with_two_or_more_hydrogens": 0, "quench_ps": 14.7, "structure_from_learned_potential": {"lattice_angstrom": [[12.271, 0.0, 0.0], [-6.135, 10.627, 0.0], [0.0, 0.0, 25.79]], "sites_fractional": [["Mo", 0.1457, 0.6485, 0.0683], ["Te", 0.8099, 0.315, 0.9996], ["Te", 0.8128, 0.3131, 0.1394], ["Mo", 0.3121, 0.9815, 0.0692], ["Te", 0.9746, 0.6436, 0.0009], ["Te", 0.9802, 0.65, 0.1389], ["Mo", 0.1448, 0.1479, 0.0682], ["Te", 0.8113, 0.8116, 0.9982], ["Te", 0.8118, 0.816, 0.138], ["Mo", 0.3117, 0.4821, 0.0682], ["Te", 0.9788, 0.149, 0.9983], ["Te", 0.9755, 0.1479, 0.1359], ["Mo", 0.4778, 0.8134, 0.0663], ["Te", 0.1458, 0.4827, 0.9982], ["Te", 0.1453, 0.4826, 0.1377], ["Mo", 0.4755, 0.3114, 0.072], ["Te", 0.1453, 0.9807, 0.9994], ["Te", 0.1445, 0.9817, 0.1384], ["Mo", 0.6444, 0.6484, 0.069], ["Te", 0.3136, 0.314, 0.9999], ["Te", 0.3066, 0.3144, 0.1393], ["Mo", 0.8105, 0.9796, 0.0669], ["Te", 0.4786, 0.6466, 0.9969], ["Te", 0.4778, 0.6494, 0.1375], ["Mo", 0.6443, 0.1474, 0.0694], ["Te", 0.31, 0.8154, 0.9979], ["Te", 0.3144, 0.8144, 0.1371], ["Mo", 0.811, 0.4796, 0.0711], ["Te", 0.4782, 0.1491, 0.0002], ["Te", 0.4783, 0.1448, 0.1409], ["Mo", 0.978, 0.8145, 0.069], ["Te", 0.6412, 0.4754, 0.0029], ["Te", 0.6449, 0.4828, 0.14], ["Mo", 0.9789, 0.3172, 0.0678], ["Te", 0.6448, 0.9828, 0.9979], ["Te", 0.6431, 0.9769, 0.1363], ["O", 0.8866, 0.5922, 0.6202], ["O", 0.3195, 0.1711, 0.7588], ["Al", 0.7971, 0.5699, 0.6748], ["O", 0.0301, 0.1172, 0.5591], ["N", 0.4846, 0.6539, 0.4761], ["Zr", 0.481, 0.1004, 0.5702], ["N", 0.5286, 0.4244, 0.747], ["Al", 0.738, 0.9549, 0.3879], ["O", 0.0686, 0.2531, 0.33], ["O", 0.7996, 0.2909, 0.603], ["O", 0.6699, 0.442, 0.6466], ["O", 0.7491, 0.7113, 0.5183], ["O", 0.5662, 0.2974, 0.5655], ["Al", 0.7745, 0.0152, 0.7378], ["Al", 0.8626, 0.4383, 0.7746], ["Zr", 0.131, 0.2055, 0.3926], ["Zr", 0.4508, 0.2211, 0.3129], ["O", 0.2251, 0.4773, 0.4932], ["Zr", 0.9901, 0.0973, 0.632], ["N", 0.11, 0.7675, 0.7758], ["O", 0.8154, 0.6883, 0.8021], ["Zr", 0.5114, 0.841, 0.5908], ["N", 0.6965, 0.2314, 0.417], ["O", 0.8048, 0.0445, 0.598], ["N", 0.3679, 0.0301, 0.835], ["O", 0.6479, 0.9117, 0.5177], ["Al", 0.5156, 0.126, 0.4267], ["O", 0.9566, 0.4859, 0.5499], ["O", 0.9206, 0.3483, 0.7462], ["Al", 0.729, 0.2998, 0.3476], ["O", 0.2456, 0.5425, 0.3963], ["O", 0.7771, 0.463, 0.3659], ["Al", 0.3895, 0.2932, 0.4232], ["O", 0.6629, 0.8535, 0.73], ["Zr", 0.5752, 0.5672, 0.4968], ["Zr", 0.6364, 0.6021, 0.3491], ["Al", 0.7355, 0.188, 0.7662], ["O", 0.2148, 0.6507, 0.8555], ["O", 0.6192, 0.7721, 0.6162], ["O", 0.759, 0.6795, 0.6993], ["O", 0.5951, 0.0562, 0.6134], ["N", 0.9356, 0.9341, 0.4981], ["O", 0.8619, 0.297, 0.3238], ["O", 0.5567, 0.2245, 0.7094], ["O", 0.0092, 0.3257, 0.2436], ["Zr", 0.2146, 0.9732, 0.7843], ["Al", 0.4619, 0.951, 0.815], ["O", 0.7969, 0.0999, 0.7923], ["N", 0.2431, 0.1461, 0.4334], ["Al", 0.4328, 0.3128, 0.5461], ["Al", 0.4171, 0.8546, 0.387], ["O", 0.0521, 0.4934, 0.6395], ["Zr", 0.6068, 0.6078, 0.7692], ["O", 0.2508, 0.438, 0.6487], ["O", 0.188, 0.8223, 0.2432], ["Zr", 0.2345, 0.7491, 0.7244], ["O", 0.362, 0.6707, 0.5805], ["O", 0.1803, 0.5663, 0.7349], ["O", 0.1193, 0.8141, 0.3487], ["O", 0.4793, 0.3616, 0.4803], ["Al", 0.0819, 0.4873, 0.3923], ["N", 0.4937, 0.2494, 0.3905], ["O", 0.8807, 0.0018, 0.6963], ["Zr", 0.2159, 0.9847, 0.3939], ["N", 0.7686, 0.4847, 0.5002], ["Al", 0.3269, 0.6047, 0.4549], ["Zr", 0.9419, 0.9314, 0.3034], ["O", 0.9308, 0.5594, 0.8234], ["Zr", 0.1556, 0.286, 0.2594], ["Al", 0.067, 0.3349, 0.4942], ["Zr", 0.3619, 0.4271, 0.7057], ["O", 0.1003, 0.5188, 0.325], ["O", 0.3187, 0.3578, 0.3819], ["O", 0.5628, 0.0807, 0.7758], ["Al", 0.8965, 0.8174, 0.552], ["Al", 0.5427, 0.3489, 0.6862], ["Zr", 0.7564, 0.8228, 0.664], ["Zr", 0.3058, 0.6068, 0.322], ["O", 0.4725, 0.6035, 0.3391], ["Zr", 0.5027, 0.2296, 0.7903], ["O", 0.024, 0.5814, 0.4163], ["O", 0.5744, 0.8958, 0.4047], ["O", 0.4841, 0.8746, 0.8689], ["Zr", 0.6712, 0.4084, 0.4338], ["N", 0.0188, 0.7482, 0.8825], ["Zr", 0.9661, 0.6233, 0.4857], ["Al", 0.8355, 0.2269, 0.4428], ["Zr", 0.0718, 0.6568, 0.5956], ["O", 0.6145, 0.236, 0.2979], ["O", 0.5343, 0.4342, 0.3111], ["Al", 0.2958, 0.1552, 0.6302], ["Zr", 0.0793, 0.403, 0.702], ["O", 0.0685, 0.0241, 0.3614], ["O", 0.7164, 0.5497, 0.8926], ["Zr", 0.3974, 0.7061, 0.841], ["Al", 0.4955, 0.7704, 0.7215], ["O", 0.9853, 0.7432, 0.548], ["O", 0.1744, 0.7561, 0.6537], ["O", 0.1572, 0.1236, 0.6669], ["N", 0.2882, 0.1655, 0.5583], ["Al", 0.0974, 0.6849, 0.8426], ["O", 0.8891, 0.2311, 0.5092], ["O", 0.0867, 0.2091, 0.4684], ["N", 0.3762, 0.9694, 0.4094], ["O", 0.3221, 0.9504, 0.7308], ["O", 0.8753, 0.5524, 0.7278], ["N", 0.8037, 0.9775, 0.3252], ["Al", 0.9768, 0.4218, 0.2837], ["O", 0.4006, 0.3144, 0.6547], ["Zr", 0.8695, 0.143, 0.2847], ["Al", 0.173, 0.1574, 0.7371], ["O", 0.7158, 0.3145, 0.7907], ["O", 0.4591, 0.8469, 0.6698], ["Al", 0.9704, 0.3691, 0.5934], ["Zr", 0.9423, 0.6595, 0.3627], ["O", 0.4015, 0.9047, 0.5537], ["O", 0.1715, 0.926, 0.4723], ["Zr", 0.1417, 0.0787, 0.5035], ["O", 0.3039, 0.2587, 0.2883], ["Al", 0.5914, 0.8163, 0.4613], ["O", 0.8202, 0.0759, 0.4341], ["N", 0.476, 0.6121, 0.7181], ["O", 0.3461, 0.7582, 0.4457], ["N", 0.4061, 0.7984, 0.7728], ["Zr", 0.7625, 0.4277, 0.5757], ["N", 0.6262, 0.5484, 0.4209], ["O", 0.9298, 0.5344, 0.2722], ["O", 0.1566, 0.7058, 0.5206], ["O", 0.7269, 0.1185, 0.2414], ["O", 0.9833, 0.851, 0.2467], ["O", 0.3158, 0.0316, 0.3162], ["O", 0.9027, 0.8836, 0.6132], ["O", 0.515, 0.6325, 0.8285], ["Al", 0.9391, 0.6842, 0.7696], ["Zr", 0.4881, 0.0399, 0.6885], ["N", 0.3841, 0.0725, 0.6366], ["N", 0.3507, 0.7912, 0.3233], ["Al", 0.8579, 0.644, 0.8622], ["Al", 0.3829, 0.4238, 0.3154], ["Al", 0.8361, 0.7955, 0.4571], ["O", 0.9579, 0.2451, 0.6478], ["O", 0.4386, 0.46, 0.5585], ["N", 0.2858, 0.4659, 0.2722], ["O", 0.0835, 0.0183, 0.771], ["O", 0.4637, 0.0923, 0.4919], ["Zr", 0.8479, 0.0432, 0.5183], ["Zr", 0.3028, 0.8747, 0.488], ["Al", 0.7642, 0.1456, 0.633], ["O", 0.5242, 0.31, 0.8572], ["O", 0.7253, 0.8229, 0.4245], ["Al", 0.2567, 0.864, 0.3047], ["O", 0.1814, 0.3081, 0.7372], ["N", 0.9153, 0.7164, 0.4308], ["O", 0.9919, 0.0875, 0.2554], ["O", 0.8236, 0.725, 0.3308], ["O", 0.9993, 0.349, 0.4293], ["O", 0.095, 0.3631, 0.5628], ["Zr", 0.2892, 0.4903, 0.5731], ["O", 0.718, 0.1097, 0.7001], ["H", 0.0566, 0.8398, 0.2424], ["H", 0.1487, 0.7342, 0.2353], ["H", 0.86, 0.5198, 0.2506], ["H", 0.6745, 0.1532, 0.2525], ["H", 0.5936, 0.3848, 0.8725], ["H", 0.3705, 0.0495, 0.8736], ["H", 0.6559, 0.5779, 0.8914], ["H", 0.0517, 0.8189, 0.9086]]}, "structure_after_r2scan": {"lattice_angstrom": [[12.271, 0.0, 0.0], [-6.135, 10.627, 0.0], [0.0, 0.0, 25.79]], "sites_fractional": [["Mo", 0.0849, 0.6417, 0.0646], ["Te", 0.7486, 0.3082, 0.9968], ["Te", 0.751, 0.3068, 0.1377], ["Mo", 0.2499, 0.974, 0.0658], ["Te", 0.9116, 0.6373, 0.9991], ["Te", 0.9181, 0.6412, 0.1357], ["Mo", 0.0816, 0.1396, 0.0662], ["Te", 0.7491, 0.8055, 0.9965], ["Te", 0.7494, 0.8078, 0.1369], ["Mo", 0.2487, 0.4746, 0.0661], ["Te", 0.9153, 0.1409, 0.9965], ["Te", 0.9132, 0.1394, 0.1345], ["Mo", 0.4187, 0.8087, 0.0632], ["Te", 0.0829, 0.474, 0.9953], ["Te", 0.0836, 0.4784, 0.1352], ["Mo", 0.4137, 0.3057, 0.0693], ["Te", 0.0822, 0.9737, 0.9967], ["Te", 0.0844, 0.9748, 0.1362], ["Mo", 0.5829, 0.6399, 0.067], ["Te", 0.25, 0.3064, 0.9976], ["Te", 0.2438, 0.3062, 0.1368], ["Mo", 0.7472, 0.972, 0.0657], ["Te", 0.4171, 0.6389, 0.9953], ["Te", 0.4161, 0.6434, 0.135], ["Mo", 0.5847, 0.1408, 0.0672], ["Te", 0.2507, 0.8092, 0.9943], ["Te", 0.2537, 0.8071, 0.133], ["Mo", 0.7459, 0.4706, 0.0682], ["Te", 0.4178, 0.143, 0.998], ["Te", 0.4158, 0.1372, 0.1375], ["Mo", 0.9159, 0.8085, 0.0671], ["Te", 0.5779, 0.4688, 0.9993], ["Te", 0.5818, 0.4742, 0.1384], ["Mo", 0.9165, 0.3095, 0.0662], ["Te", 0.5856, 0.9779, 0.9949], ["Te", 0.5807, 0.9704, 0.1356], ["O", 0.9017, 0.5937, 0.6214], ["O", 0.3308, 0.1675, 0.7591], ["Al", 0.8121, 0.5693, 0.6759], ["O", 0.044, 0.1185, 0.5599], ["N", 0.4984, 0.6555, 0.4763], ["Zr", 0.4982, 0.1035, 0.5713], ["N", 0.5409, 0.4216, 0.7482], ["Al", 0.7515, 0.9575, 0.3877], ["O", 0.0827, 0.2549, 0.3301], ["O", 0.8154, 0.2947, 0.6047], ["O", 0.6832, 0.4437, 0.6475], ["O", 0.7619, 0.7133, 0.5187], ["O", 0.5809, 0.3001, 0.5661], ["Al", 0.7929, 0.0196, 0.7395], ["Al", 0.8801, 0.436, 0.7769], ["Zr", 0.1424, 0.2079, 0.3926], ["Zr", 0.4637, 0.225, 0.3134], ["O", 0.2383, 0.4789, 0.4926], ["Zr", 0.0031, 0.0985, 0.6324], ["N", 0.1175, 0.7613, 0.7742], ["O", 0.823, 0.6843, 0.8044], ["Zr", 0.5258, 0.8424, 0.592], ["N", 0.7104, 0.2331, 0.4156], ["O", 0.8198, 0.0512, 0.5986], ["N", 0.3697, 0.023, 0.836], ["O", 0.6613, 0.9144, 0.5182], ["Al", 0.5294, 0.1284, 0.4269], ["O", 0.9706, 0.4882, 0.5507], ["O", 0.9643, 0.3718, 0.7506], ["Al", 0.7433, 0.3022, 0.3462], ["O", 0.2587, 0.5467, 0.3962], ["O", 0.7926, 0.4653, 0.3651], ["Al", 0.4021, 0.2949, 0.4233], ["O", 0.6781, 0.8601, 0.7305], ["Zr", 0.5887, 0.5684, 0.4968], ["Zr", 0.648, 0.6078, 0.3499], ["Al", 0.7321, 0.1741, 0.7707], ["O", 0.2221, 0.644, 0.8522], ["O", 0.6372, 0.7775, 0.6171], ["O", 0.7837, 0.6843, 0.7019], ["O", 0.6102, 0.0606, 0.616], ["N", 0.9486, 0.9363, 0.4991], ["O", 0.8748, 0.2992, 0.3209], ["O", 0.5689, 0.2232, 0.7113], ["O", 0.0237, 0.3272, 0.2426], ["Zr", 0.2192, 0.9673, 0.7843], ["Al", 0.4638, 0.9443, 0.8171], ["O", 0.8073, 0.0989, 0.7951], ["N", 0.2556, 0.1481, 0.4336], ["Al", 0.4472, 0.314, 0.546], ["Al", 0.43, 0.8576, 0.3872], ["O", 0.0707, 0.4987, 0.6398], ["Zr", 0.6212, 0.6044, 0.7725], ["O", 0.2707, 0.4389, 0.6463], ["O", 0.1917, 0.8261, 0.2453], ["Zr", 0.2487, 0.7479, 0.7244], ["O", 0.3774, 0.6732, 0.5813], ["O", 0.2254, 0.5743, 0.7288], ["O", 0.1306, 0.8163, 0.3499], ["O", 0.4919, 0.363, 0.4804], ["Al", 0.0949, 0.4899, 0.3921], ["N", 0.507, 0.2516, 0.3912], ["O", 0.896, 0.0045, 0.6974], ["Zr", 0.2277, 0.9864, 0.395], ["N", 0.7829, 0.4858, 0.5004], ["Al", 0.3405, 0.6073, 0.4546], ["Zr", 0.9554, 0.9359, 0.3035], ["O", 0.9401, 0.5588, 0.8252], ["Zr", 0.1714, 0.2899, 0.258], ["Al", 0.0791, 0.337, 0.4943], ["Zr", 0.3808, 0.4347, 0.7042], ["O", 0.1126, 0.5196, 0.325], ["O", 0.331, 0.3591, 0.382], ["O", 0.5658, 0.0754, 0.7783], ["Al", 0.9082, 0.8186, 0.5533], ["Al", 0.5569, 0.3479, 0.687], ["Zr", 0.7695, 0.8224, 0.6671], ["Zr", 0.3178, 0.6108, 0.3213], ["O", 0.4833, 0.6073, 0.341], ["Zr", 0.5096, 0.228, 0.7909], ["O", 0.0363, 0.5832, 0.4166], ["O", 0.5879, 0.8987, 0.4045], ["O", 0.4867, 0.8684, 0.8706], ["Zr", 0.6872, 0.4108, 0.4332], ["N", 0.0329, 0.7524, 0.8811], ["Zr", 0.9818, 0.6278, 0.4862], ["Al", 0.849, 0.2283, 0.4422], ["Zr", 0.0875, 0.6604, 0.5959], ["O", 0.6254, 0.2373, 0.2983], ["O", 0.547, 0.4386, 0.3131], ["Al", 0.3092, 0.1571, 0.6308], ["Zr", 0.1023, 0.4085, 0.702], ["O", 0.0815, 0.0268, 0.362], ["O", 0.7274, 0.5445, 0.8946], ["Zr", 0.4055, 0.7006, 0.8421], ["Al", 0.5102, 0.7713, 0.7232], ["O", 0.9991, 0.7463, 0.5491], ["O", 0.1918, 0.76, 0.6535], ["O", 0.1699, 0.1235, 0.6672], ["N", 0.3022, 0.167, 0.5589], ["Al", 0.1073, 0.6833, 0.8423], ["O", 0.902, 0.2332, 0.5089], ["O", 0.1001, 0.2115, 0.4695], ["N", 0.3891, 0.9717, 0.4109], ["O", 0.3325, 0.9477, 0.7317], ["O", 0.8825, 0.5453, 0.7299], ["N", 0.8188, 0.9825, 0.3248], ["Al", 0.9918, 0.4256, 0.2819], ["O", 0.4154, 0.3148, 0.6558], ["Zr", 0.8826, 0.1458, 0.2817], ["Al", 0.1881, 0.1594, 0.737], ["O", 0.733, 0.3107, 0.791], ["O", 0.4729, 0.8475, 0.6711], ["Al", 0.9864, 0.3733, 0.5948], ["Zr", 0.9538, 0.6622, 0.3632], ["O", 0.4178, 0.9087, 0.5552], ["O", 0.1869, 0.9293, 0.4736], ["Zr", 0.155, 0.0815, 0.504], ["O", 0.3178, 0.2627, 0.2878], ["Al", 0.6039, 0.8193, 0.4617], ["O", 0.8338, 0.0773, 0.4343], ["N", 0.5036, 0.6182, 0.7174], ["O", 0.3622, 0.7618, 0.4467], ["N", 0.4197, 0.7989, 0.774], ["Zr", 0.7777, 0.4303, 0.5764], ["N", 0.6404, 0.5497, 0.4211], ["O", 0.9497, 0.5418, 0.2707], ["O", 0.1719, 0.7091, 0.5212], ["O", 0.7342, 0.112, 0.2404], ["O", 0.9815, 0.8447, 0.2465], ["O", 0.3274, 0.0347, 0.3185], ["O", 0.9137, 0.886, 0.6144], ["O", 0.5249, 0.6289, 0.8291], ["Al", 0.9446, 0.6797, 0.7701], ["Zr", 0.498, 0.0381, 0.6896], ["N", 0.3976, 0.074, 0.6374], ["N", 0.3612, 0.7946, 0.3239], ["Al", 0.8696, 0.6425, 0.8647], ["Al", 0.3954, 0.4271, 0.3161], ["Al", 0.8491, 0.7976, 0.4574], ["O", 0.9742, 0.249, 0.6493], ["O", 0.4538, 0.4614, 0.5587], ["N", 0.2992, 0.4693, 0.2725], ["O", 0.0948, 0.0202, 0.7708], ["O", 0.4827, 0.0968, 0.4928], ["Zr", 0.861, 0.0461, 0.519], ["Zr", 0.3197, 0.8796, 0.4888], ["Al", 0.7798, 0.1502, 0.6354], ["O", 0.5391, 0.3098, 0.8572], ["O", 0.7382, 0.8253, 0.4248], ["Al", 0.267, 0.8674, 0.3053], ["O", 0.2011, 0.3113, 0.7365], ["N", 0.9298, 0.719, 0.4324], ["O", 0.0069, 0.0905, 0.2551], ["O", 0.837, 0.729, 0.3337], ["O", 0.0128, 0.3509, 0.4289], ["O", 0.1083, 0.3652, 0.5628], ["Zr", 0.3045, 0.4929, 0.5715], ["O", 0.7336, 0.1141, 0.7029], ["H", 0.059, 0.8405, 0.2421], ["H", 0.1477, 0.737, 0.2382], ["H", 0.894, 0.5415, 0.2444], ["H", 0.6789, 0.1439, 0.2503], ["H", 0.6075, 0.3825, 0.8744], ["H", 0.3708, 0.0429, 0.8744], ["H", 0.6664, 0.5721, 0.8958], ["H", 0.0674, 0.8218, 0.9078]]}, "definitions": "The barrier for holes is the channel's valence edge less the insulator's, and that for electrons is the insulator's conduction edge less the channel's. By our own rule, the glass's valence edge passes over one filled level for every 20 anions, which in oxides usually puts it 0.2 to 0.7 eV under the highest, and with nitrogen can put it further. Its conduction edge passes over up to as many empty levels that are spread over fewer than ten atoms.", "run_times": ["r²SCAN and HSE06 on the channel in our DFT code, 2 runs (3 to 12 atoms): 17 to 235 s each on 16 vCPUs (AMD EPYC, Intel Xeon).", "melt, quench and vibrations of the glass with PET-MAD, 6 runs (114 atoms): 2,313 to 2,635 s each on 4 vCPUs (AMD EPYC).", "r²SCAN relaxation of the glass in our DFT code, 6 runs (114 atoms): 119 to 658 s each on 16 vCPUs (AMD EPYC).", "levels of the glass in our DFT code, once with HSE06 and twice with dielectric-dependent PBE0, 6 runs (114 atoms): 182 to 425 s each on 16 vCPUs (AMD EPYC, Intel Xeon).", "melt and quench of the film with PET-MAD, 16 runs (167 atoms): 1,622 to 3,018 s each on 4 vCPUs (AMD EPYC, Intel Xeon).", "relaxation of the sheet on the film with PET-MAD and D3, 16 runs (203 atoms): 505 to 821 s each on 4 vCPUs (AMD EPYC).", "r²SCAN+rVV10 relaxation of the stack in our DFT code, 16 runs (203 atoms): 122 to 221 s each on 16 vCPUs (AMD EPYC, Intel Xeon)."]}